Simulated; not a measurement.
{"formula": "LaAg2Al3", "space_group": "P6/mmm", "property": "relaxed structure and formation energy", "method": {"name": "r²SCAN", "program": "dft", "known_error": "On alloys and other crystals with few anions or none in our tests, it missed measured formation enthalpies by 0.05 eV per atom and volumes by 1.5% on average. Its competing phases and elements may have used any of our builds. Put on one zero, their energies agreed within 0.13 meV per atom in nine of ten, but about one magnetic run in fifty ended in another state."}, "notes": ["A learned potential took the relaxation's first steps, and DFT finished it. No distortion of lower symmetry was looked for, except any that an order of spins or orbitals brings, so the crystal may be unstable against one.", "The hull is built from a list of measured and predicted phases of these elements, in the same method. Most of those were relaxed by a learned potential and then loosely by DFT, which in a few left the potential's cell as it was.", "In our tests the cohesive energies of 22 transition metals missed by 0.4 eV per atom on average, and a compound carries its elements' errors in proportion.", "The states at the Fermi level are averaged over about 0.1 eV.", "The formation energy is relative to double hcp La, fcc Ag and fcc Al.", "Our list of phases has no other structure of this formula, so none was compared."], "values": {"formation_energy_eV_per_atom": -0.414, "energy_above_hull_meV_per_atom": 0, "cohesive_energy_eV_per_atom": 3.82, "band_gap_eV": 0.0, "states_at_fermi_level_per_eV_per_atom": 0.29, "unenhanced_sommerfeld_coefficient_mJ_per_K2_per_mol_of_atoms": 0.68, "density_g_per_cm3": 6.07, "volume_Å3_per_atom": 19.85, "magnetic_order": "none", "dimensions_of_bonding": 3, "is_polar": false, "nearest_neighbours_Å": {"Ag–Al": 2.73, "La–Ag": 3.23}, "neighbours": {"La": "6 Ag at 3.23 Å and 12 Al at 3.56 Å", "Ag": "6 Al at 2.73 Å, 3 La at 3.23 Å and 3 Ag at 3.23 Å", "Al": "4 Ag at 2.73 Å, 4 Al at 2.80 Å and 4 La at 3.56 Å [icosahedron]"}, "lowest_mixture_of_other_formulas": [{"formula": "LaAgAl3", "space_group": "Cmcm", "share_of_atoms": 0.583, "formation_energy_eV_per_atom": -0.469, "structure_is_from": "Alexandria"}, {"formula": "LaAg8Al4", "space_group": "I4/mmm", "share_of_atoms": 0.217, "formation_energy_eV_per_atom": -0.22, "structure_is_from": "OQMD"}, {"formula": "La2Ag5Al5", "space_group": "Pmmm", "share_of_atoms": 0.2, "formation_energy_eV_per_atom": -0.394, "structure_is_from": "Alexandria"}], "energy_above_that_mixture_meV_per_atom": -14}, "structure": {"cell": {"a": 5.595, "c": 4.393}, "sites": [["La", "1a", 0, 0, 0], ["Ag", "2c", "1/3", "2/3", 0], ["Al", "3g", 0.5, 0, 0.5]], "relaxed_in": "r²SCAN", "before_relaxation": {"source": "a calculated one from the Alexandria database", "space_group": "P6/mmm", "cell": {"a": 5.633, "c": 4.4}, "sites": [["La", "1a", 0, 0, 0], ["Ag", "2c", "1/3", "2/3", 0], ["Al", "3g", 0.5, 0, 0.5]]}}, "notes_on_the_results": {"notes": ["The relaxed crystal is itself among the listed phases, one from Alexandria.", "No lower state came from starting with parallel or opposed spins.", "Its electrons could fill whole bands, but these overlap the next by at least 1.79 eV."]}, "run_times": {"relaxation_and_ground_state": ["The learned potential PET-MAD, first guess at the structure, which DFT may not use (6 atoms): 12 s on 4 vCPUs (AMD EPYC).", "r²SCAN single point, 10 runs: from 5 s (6 atoms, 891 k-points) to 78 s (12 atoms, 192 k-points, spin-polarised, light settings) on 4 vCPUs, summing to 2.7 min.", "r²SCAN relaxation (6 atoms, 441 k-points, 4 steps): 7 s on 4 vCPUs (AMD EPYC).", "r²SCAN relaxation (6 atoms, 891 k-points, 4 steps): 4 s on 16 vCPUs (AMD EPYC).", "r²SCAN single point with band energies (6 atoms, 441 k-points, bands at 166 k-points): 14 s on 4 vCPUs (Intel Xeon).", "Together these used 14 vCPU-minutes."]}}